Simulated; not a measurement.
{"material": "amorphous Ge₄₀Si₁₃Se₄₇", "family": "selector and phase-change alloys", "design": {"base": "Se", "second": "Si", "second_percent": 13, "third": "Ge", "third_percent": 40, "fourth": null, "fourth_percent": 0}, "nominal_atomic_percent": {"Ge": 40.0, "Se": 47.0, "Si": 13.0}, "method": "One cell of this glass, which learned potentials quenched from the melt and DFT then relaxed. One cell's values scatter about the glass's. The melts were cooled under a load, which was chosen to bring six trial glasses near their measured densities. So fast a quench leaves more disorder than a real glass has, and the composition may really crystallise or unmix. VASP then calculated the cells in r²SCAN+rVV10 at one k-point, without spin. A cell counts as relaxed if no force is over 0.15 eV/Å. A learned potential proposes how the ions follow a strain or a field, and directions in which it slides are pinned. That can leave one cell's modulus a fifth too high. The moduli are Voigt's averages, an upper bound. Neighbours are counted within 0.4 Å of the sum of their covalent radii but not across four-membered rings, and their means are over the atoms. The mean bond length averages each kind of bond's median. The formation energy is from the elements' crystals and molecules, whose runs had their own cutoff and k-meshes, with no correction. The electrons' responses are plain r²SCAN's. The spectrum is of independent electrons on a finer mesh, with the empty bands raised by HSE06's shift. Tauc's line is fitted where α is 100,000 to 400,000 per cm. The index is at 1550 nm, from that spectrum alone. The index leaves out the defects' absorption, below the Tauc gap or under 0.25 eV in r²SCAN. A nearly gapless cell's index can be a fifth from the others'.", "check_against_measurements": {"summary": "Against measurements on chalcogenide films and glasses, this method's mean error, and its root-mean-square error in a change, were: density 3% low and 4% (32 cases, and 1 with no value); Young's modulus 14% low and 20% (32 cases); index 7% high and 11% (18 cases); dielectric constant κ 4% high and 24% (8 cases, and 2 with no value); Tauc gap 22% low and 29% (27 cases). Over amorphous materials of all sorts, they were 1% high and 2% for 50 bond lengths, and 1% high and 13% for 53 coordination numbers. Between like materials the Tauc gap did no better than predicting no change. There were too few cases to judge dielectric constant κ. No formation energy or thermal conductivity was compared.", "properties": {"density": {"bar": "met", "least_change_taken_as_resolved": "10%"}, "Young's modulus": {"bar": "missed, with an error in a change of 20%, against a bar of 13% and 44% for predicting no change", "least_change_taken_as_resolved": "22%"}, "refractive index": {"bar": "missed, with an error in a change of 11%, against a bar of 3.5% and 22% for predicting no change", "least_change_taken_as_resolved": "13%"}, "mean bond length": {"bar": "missed, with an error in a change of 2.7% among films, against a bar of 2% and 22% for predicting no change", "least_change_taken_as_resolved": "4%"}, "mean coordination number": {"bar": "missed, with an error in a change of 13% (15% among films), against a bar of 10% and 69% for predicting no change", "least_change_taken_as_resolved": "17%"}}, "failed": {"Tauc gap, between like materials": "an error in a change of 29%, against a bar of 9% and 24% for predicting no change"}}, "atoms_in_the_cell": {"Ge": 40, "Se": 47, "Si": 13}, "density_g_per_cm3": 4.245, "youngs_modulus_gpa": 29.573, "mean_coordination": 3.04, "mean_bond_length_angstrom": 2.408, "formation_energy_ev_per_atom": -0.159, "bulk_modulus_gpa": 21.915, "shear_modulus_gpa": 11.596, "failures": [], "structure_from_the_learned_potential": {"cubic_cell_side_angstrom": 14.079, "positions_angstrom": {"Ge": [[2.691, 13.642, 2.499], [2.754, 4.545, 5.55], [13.093, 9.229, 1.462], [1.026, 1.044, 5.627], [0.045, 1.732, 0.814], [3.21, 13.577, 10.418], [0.725, 10.359, 2.889], [0.344, 0.139, 12.855], [4.921, 1.32, 7.521], [1.198, 8.612, 6.801], [5.712, 8.565, 1.791], [1.633, 5.577, 2.479], [11.108, 12.33, 13.21], [4.28, 9.108, 3.867], [9.252, 6.054, 5.388], [6.589, 1.425, 9.5], [2.842, 2.428, 6.815], [2.93, 6.7, 6.758], [2.571, 11.429, 11.508], [11.305, 4.423, 5.966], [7.923, 3.004, 10.992], [7.738, 12.922, 6.411], [4.559, 10.523, 12.55], [2.339, 11.482, 1.421], [6.171, 5.732, 4.9], [6.132, 0.508, 5.506], [6.281, 11.863, 11.495], [1.154, 2.519, 8.632], [0.591, 0.801, 3.115], [6.204, 12.258, 2.165], [13.066, 10.658, 13.457], [10.519, 0.595, 8.005], [5.396, 0.109, 11.22], [4.637, 10.659, 0.937], [4.774, 13.288, 3.848], [1.105, 11.904, 13.401], [13.496, 6.926, 2.364], [5.315, 0.787, 13.589], [12.735, 9.95, 11.067], [7.067, 10.486, 5.628]], "Se": [[5.019, 7.74, 5.782], [3.995, 5.92, 8.744], [1.636, 1.317, 10.89], [12.865, 7.333, 4.683], [1.379, 8.01, 13.075], [0.76, 4.06, 0.474], [4.535, 11.236, 5.181], [0.718, 4.288, 4.379], [4.294, 6.684, 0.929], [11.799, 2.222, 0.552], [7.907, 11.15, 3.395], [1.218, 12.706, 5.921], [3.152, 0.896, 0.524], [12.318, 13.926, 11.802], [10.551, 11.024, 10.777], [7.388, 5.441, 6.882], [4.815, 8.346, 11.571], [9.467, 7.681, 9.325], [8.794, 1.082, 0.623], [8.148, 13.759, 8.785], [8.021, 12.047, 13.091], [9.602, 8.486, 5.828], [6.958, 5.211, 10.75], [8.575, 8.236, 12.667], [12.236, 10.791, 5.855], [12.949, 7.735, 10.172], [11.569, 5.587, 2.009], [9.924, 13.739, 5.589], [4.556, 4.282, 3.972], [9.506, 2.822, 7.3], [3.241, 5.029, 11.994], [12.844, 13.313, 3.008], [9.086, 4.59, 14.075], [7.141, 10.435, 9.737], [13.879, 11.218, 9.394], [3.012, 9.871, 7.99], [10.954, 9.77, 2.423], [12.402, 5.449, 12.498], [1.91, 8.619, 4.17], [10.288, 3.112, 10.679], [3.846, 13.313, 8.103], [0.395, 4.681, 9.321], [5.706, 3.092, 14.055], [7.89, 6.065, 3.35], [13.421, 1.828, 7.208], [7.335, 2.092, 4.192], [10.944, 2.902, 4.016]], "Si": [[13.759, 11.818, 4.484], [2.193, 5.865, 10.133], [1.702, 10.008, 9.828], [7.844, 2.785, 13.445], [8.816, 6.48, 11.181], [1.095, 7.904, 10.76], [12.524, 4.342, 0.405], [7.131, 13.604, 0.449], [9.357, 1.887, 5.201], [11.398, 9.072, 4.546], [3.499, 7.108, 12.948], [10.257, 4.892, 12.093], [8.9, 9.385, 10.728]]}}, "structure_relaxed_by_dft": {"cubic_cell_side_angstrom": 13.978, "positions_angstrom": {"Ge": [[2.621, 13.584, 2.494], [2.822, 4.448, 5.364], [12.966, 9.173, 1.47], [1.086, 0.924, 5.659], [13.789, 1.568, 0.868], [3.182, 13.502, 10.219], [0.677, 10.296, 2.903], [0.212, 0.211, 12.755], [4.939, 1.277, 7.431], [1.163, 8.471, 6.761], [5.738, 8.477, 1.758], [1.572, 5.542, 2.333], [11.537, 12.815, 13.957], [4.243, 9.053, 3.792], [9.253, 5.976, 5.362], [6.56, 1.402, 9.433], [2.87, 2.411, 6.717], [2.92, 6.58, 6.616], [2.527, 11.429, 11.474], [11.289, 4.319, 6.067], [7.817, 2.955, 10.949], [7.705, 12.758, 6.45], [4.57, 10.51, 12.474], [2.278, 11.421, 1.421], [6.171, 5.691, 4.748], [6.168, 0.465, 5.441], [6.357, 11.76, 11.402], [1.235, 2.61, 8.499], [0.552, 0.882, 3.211], [6.155, 12.175, 2.087], [12.808, 10.646, 13.39], [10.492, 0.503, 8.076], [5.35, 0.05, 11.1], [4.569, 10.556, 0.955], [4.739, 13.213, 3.774], [0.967, 11.854, 13.341], [13.369, 6.881, 2.347], [5.223, 0.776, 13.458], [12.451, 10.019, 10.951], [7.051, 10.371, 5.514]], "Se": [[4.997, 7.664, 5.718], [3.926, 5.814, 8.655], [1.941, 1.586, 10.532], [12.778, 7.2, 4.701], [1.352, 7.972, 13.065], [0.691, 3.91, 0.473], [4.532, 11.164, 5.131], [0.748, 4.196, 4.254], [4.43, 6.576, 0.872], [11.541, 2.282, 0.527], [7.938, 11.241, 3.37], [1.335, 12.532, 6.001], [3.053, 0.876, 0.465], [12.003, 13.743, 11.813], [10.342, 10.921, 10.197], [7.306, 5.284, 6.744], [4.721, 8.322, 11.444], [9.245, 7.456, 9.057], [8.628, 1.125, 0.751], [8.133, 13.607, 8.832], [8.222, 12.12, 12.858], [9.503, 8.437, 5.817], [6.821, 5.13, 10.67], [8.537, 8.25, 12.397], [12.231, 10.617, 5.951], [12.82, 7.764, 10.121], [11.416, 5.589, 1.996], [9.92, 13.542, 5.65], [4.589, 4.243, 3.763], [9.475, 2.743, 7.324], [3.175, 5.0, 11.897], [12.665, 13.31, 3.349], [8.952, 4.622, 13.978], [6.945, 10.338, 9.534], [13.786, 11.237, 9.361], [2.99, 9.714, 7.986], [10.819, 9.629, 2.482], [12.274, 5.48, 12.402], [1.875, 8.54, 4.172], [10.188, 3.036, 10.659], [4.034, 13.094, 7.994], [0.33, 4.693, 9.206], [5.591, 3.083, 13.937], [7.931, 6.069, 3.266], [13.38, 1.699, 7.215], [7.407, 2.04, 4.165], [10.982, 2.851, 4.078]], "Si": [[13.7, 11.721, 4.581], [2.126, 5.867, 10.054], [1.674, 9.982, 9.804], [7.747, 2.787, 13.385], [8.691, 6.41, 11.011], [1.045, 7.91, 10.737], [12.388, 4.341, 0.401], [7.089, 13.486, 0.356], [9.385, 1.8, 5.23], [11.342, 8.974, 4.586], [3.471, 7.07, 12.865], [10.144, 4.884, 11.987], [8.809, 9.276, 10.363]]}}, "run_times": ["melt and quench on a learned NEP in LAMMPS, and an anneal on PET-MAD-S 1.6, 6 runs (100 atoms): 1,216 to 1,258 s each on 4 vCPUs (AMD EPYC).", "r²SCAN+rVV10 relaxation in VASP, 6 runs (100 atoms): 471 to 1,931 s each on 16 vCPUs (AMD EPYC).", "r²SCAN response to a field in VASP, 4 runs (100 atoms): 1,282 to 2,447 s each on 16 vCPUs (AMD EPYC, Intel Xeon).", "r²SCAN+rVV10 force constants in VASP, 4 runs (100 atoms): 365 to 734 s each on 16 vCPUs (AMD EPYC, Intel Xeon).", "r²SCAN+rVV10 elastic constants in VASP, 6 runs (100 atoms): 703 to 1,319 s each on 16 vCPUs (AMD EPYC, Intel Xeon).", "HSE06 levels in VASP, 4 runs (100 atoms): 161 to 201 s each on 16 vCPUs (AMD EPYC).", "r²SCAN optical spectrum in VASP, 4 runs (100 atoms): 508 to 780 s each on 16 vCPUs (AMD EPYC)."]}